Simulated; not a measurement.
{"formula": "SnS2", "space_group": "P-3m1", "property": "relaxed structure and ground state", "method": {"name": "PBE0", "program": "dft", "in_general": "The crystal is relaxed with density functional theory in a plane-wave PAW code, using PBE0, a hybrid functional with a quarter of exact exchange, with spin. DFT starts from a learned potential's guess (PET-MAD or PET-OMat) where that lies near the starting structure, and from the starting structure too where the guess goes far. A few collinear magnetic orders are tried wherever a moment survives, and the relaxation keeps the starting symmetry unless such an order lowers it. All this is at 0 K, for perfectly ordered crystals, without zero-point energy, spin–orbit coupling, a Hubbard U or long-range dispersion forces. Here r²SCAN relaxes each crystal first and searches its magnetic orders. PBE0 then relaxes it again on a coarser k-mesh, and its energy is corrected to the usual mesh by the change that r²SCAN shows between the two. In HSE06, where we tested it, that leaves an error of about 2 meV per atom in an insulator, and up to 20 in a metal. Where both functionals give a crystal no moments and a gap of over 0.15 eV, and r²SCAN shows that the coarser mesh displaces its structure, that is corrected in the same way."}, "values": {"volume_Å3_per_atom": 26.36, "density_g_per_cm3": 3.84, "formation_energy_eV_per_atom": -0.44, "band_gap_eV": 3.2, "least_direct_gap_eV": 3.5, "magnetic_order": "none"}, "structure": {"cell": {"a": 3.663, "c": 6.807}, "sites": [["Sn", "1a", 0, 0, 0], ["S", "2d", "1/3", "2/3", 0.2124]], "relaxed_in": "PBE0", "starting_structure": "a measured one from the Crystallography Open Database", "before_relaxation": {"space_group": "P-3m1", "cell": {"a": 3.646, "c": 5.893}, "sites": [["Sn", "1a", 0, 0, 0], ["S", "2d", "1/3", "2/3", 0.2473]]}}, "measured": ["Measured at 294 K: a = 3.646 Å and c = 5.893 Å (Dalton transactions, 2016; COD 7038079). The relaxed volume is 16.6% larger. In the measured cell, the relaxed fractional coordinates put every atom within 0.21 Å of its measured place."], "notes_on_the_results": {"notes": ["Relaxed SnS₂: space group P-3m1, 3 atoms in the primitive cell, 26.36 Å³ per atom, 3.84 g/cm³", "Neighbours: Sn has 6 S at 2.56 Å [SnS₆ octahedron]. S has 3 Sn at 2.56 Å. The shortest Sn–Sn distance is 3.66 Å.", "The strongest bonds, judged by their lengths, form layers, and the shortest contact between those is S–S at 4.45 Å.", "Formation energy: −0.440 eV per atom, from grey Sn (space group Fd-3m) and orthorhombic S₈ (space group Fddd).", "Magnetism: no moments.", "r²SCAN had relaxed the crystal to 24.44 Å³ per atom.", "Band gap (PBE0): 3.20 eV, indirect, from a point near k = (0.15, 0, 0.11) to L. The least direct gap is 3.50 eV, at a point near k = (0, 0.49, 0.25). On this structure r²SCAN's gap is 1.99 eV, and its least direct gap is 2.26 eV. Here k is in the reciprocal axes of the conventional cell."]}, "run_times": {"this_calculation": ["The learned potential PET-MAD, first guess at the structure, which DFT may not use (3 atoms): 9 s on 4 vCPUs (Intel Xeon).", "r²SCAN single point, 3 runs (3 atoms): from 4 s (144 k-points, spin-polarised) to 11 s (576 k-points) on 4 vCPUs (Intel Xeon), summing to 20 s.", "r²SCAN relaxation, 2 runs (3 atoms): 8 s (144 k-points, 10 steps) and 10 s (600 k-points, 6 steps) on 4 vCPUs (Intel Xeon).", "PBE0 relaxation, 2 runs (3 atoms, 75 k-points): 41 s (2 steps) and 43 s (9 steps) on 16 vCPUs (Intel Xeon).", "r²SCAN single point with band energies, 3 runs (3 atoms, 196 k-points): from 2 s (bands at 45 k-points) to 3 s (bands at 52 k-points) on 4 vCPUs (Intel Xeon), summing to 8 s.", "PBE0 single point with band energies (3 atoms, 196 k-points, bands at 4 k-points): 16 s on 16 vCPUs (Intel Xeon).", "Together these used 30 vCPU-minutes."]}}